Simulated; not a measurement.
{"formula": "Ca3Cu8Zn", "space_group": "R3m", "property": "Bader charges", "method": {"name": "r²SCAN, with Bader's analysis of the density", "program": "our DFT code", "known_error": "In our tests on over 100 crystals, our DFT code's and VASP's mean charges of an element differed by 0.01 e in the median, and by about 0.3 e at most, in perchlorates, where our DFT code's match a calculation with all the electrons."}, "notes": ["Sites are numbered by element in the order of the structure's list, and are given only where an element's atoms differ by 0.05 e or more.", "A Bader charge is not an oxidation state: in a salt it's usually smaller, and in an alloy it also counts how the atoms share the space.", "Our own script averages the atoms' charges, and gives any maximum of the density on a bond between two like atoms of a non-metal or metalloid to those atoms.", "Electrons between the atoms, as in an electride, count as an atom's unless the density has a maximum there."], "structure": {"cell": {"a": 5.109, "c": 25.209}, "sites": [["Ca", "3a", 0, 0, 0], ["Ca", "3a", 0, 0, 0.1292], ["Ca", "3a", 0, 0, 0.5154], ["Cu", "3a", 0, 0, 0.3178], ["Cu", "3a", 0, 0, 0.8186], ["Cu", "9b", 0.168, 0.832, 0.3995], ["Cu", "9b", 0.1688, 0.8312, 0.9036], ["Zn", "3a", 0, 0, 0.6369]], "relaxed_in": "r²SCAN", "starting_structure": "a calculated one from the Alexandria database"}, "values": {"mean_charges_e": {"Ca": 1.3, "Cu": -0.47, "Zn": -0.1}, "charges_of_unlike_sites_e": {"Cu1": -0.33, "Cu2": -0.61, "Cu3": -0.5, "Cu4": -0.45}, "mean_basin_volumes_Å3": {"Ca": 13.0, "Cu": 16.7, "Zn": 17.7}}, "ground_state": {"method": "r²SCAN", "program": "our DFT code", "energy_above_hull_meV_per_atom": 69, "magnetic_order": "none"}, "run_times": {"this_property": ["Our DFT code, r²SCAN single point with Bader charges (12 atoms, 500 k-points): 2.0 min on 4 vCPUs (Intel Xeon)."]}}